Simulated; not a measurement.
{"conductor": "CoSi2 (fluorite)", "boundary": "Σ3 (112)[1-10] symmetric tilt boundary", "disorientation_deg": 60.0, "guest": "O as an interstitial", "series": ["The resistance that guests add to the Σ3 (112)[1-10] symmetric tilt boundary of CoSi2 (fluorite)", "The resistance that O adds to conductors' grain boundaries"], "method": "Landauer transmission at zero bias between two semi-infinite perfect crystals, from plane-wave PAW DFT in our DFT code, in r²SCAN, PBEsol and LAK (the meta-GGA of Lebeda, Aschebrock and Kümmel), all on one structure. The junction's potential comes from a slab of 406 atoms, with about 15 Å or more of each crystal, k-points that span 38 Å or more, a Gaussian smearing of 0.1 eV and no search for lower electronic states. Each crystal's potential comes from a bulk run of its own. The plane waves fade out smoothly around 540 eV in r²SCAN, 510 eV in PBEsol and 570 eV in LAK. The conductance per area, G, is averaged over the electrons' energies at 300 K, with the atoms at rest, and is summed over 215 inequivalent k-points in r²SCAN, which the program refined. With G₁ and G₂ the perfect crystals' ballistic conductances, the specific resistance is 1/G − (1/G₁ + 1/G₂)/2, a formula that takes the arriving electrons' directions to be randomised. 1 fΩ m² is 10⁻¹⁵ Ω m². Those sizes and methods are of the cell with 0.96 guests per nm². The clean boundary has the same cutoffs, in its own repeat.", "structure_found_by": "The clean boundary is flat, ordered and at 0 K. 869 trials on interatomic potentials, ranked by the learned potential PET-MAD, proposed its forms, at the crystal's own composition. r²SCAN relaxed the best in a periodic bicrystal, whose boundaries are about 12 Å apart, and this is the lowest that ended soundly, or the simplest that ties with it. It was then set between two perfect crystals at r²SCAN's lattice, which were held at the offset of that bicrystal's grains, and r²SCAN relaxed the 19 Å between them again, in a slab with about 7 Å or more of each. At 0.96 guests per nm², a learned potential proposed the guest's sites, r²SCAN relaxed 6 of them, and the lowest sound one was taken. Every cell was relaxed as a bicrystal with guests at one of its two boundaries, whose grains could part and slide, and then between perfect crystals as the clean one was. The guests are an ordered array, and not a random one. The dilute guest had no moment over 0.1 μB, so no cell has spin.", "tests": "On 15 ordered grain boundaries in 11 conductors, 25 Å of each crystal in the slab changed the resistance by at most 0.5%. Relaxing a region about 10 Å thicker around each of those boundaries changed its resistance by at most 2%. As a second code, SIESTA with TBtrans repeated 200 of our smaller ordered boundaries in PBEsol, on the same structures and by the same formula. Of those, 95 had a guest, and 183 were drawn at random. It gave no result on 2 more. Our DFT code's whole resistance differed from SIESTA's by a median 1.3%, and by at most 20%. In seven null tests, in which the guest was the host's own atom in a shaken supercell, the resistance came within 1.5% of the clean boundary's, and our margin for a real change is twice that. Without the refined run, what the guests add in the main method moved by a median 0.2% of the clean boundary's resistance, and by at most 3%, in 51 cells of 19 cases. A null test at copper's coherent twin was then 3.6% off, so without that run the margin is 7% at a boundary that reflects under a tenth.", "lab_check": "We found no usable measurement of what a known amount of an impurity adds to a boundary's resistance. On elemental metals' clean boundaries this method missed its lab check, as in earlier studies, since real polycrystals resisted up to several times as much.", "the_dilute_site": {"about": "In r²SCAN, PBEsol and RPBE, on r²SCAN's structures, scaled to each method's lattice, at a fixed length and at 0 K. A negative energy favours the boundary over the guest's lowest such site in the bulk. In 20 tests, twice the area moved such an energy by about 0.04 eV on average (3 to 6% of the mean size), and by 0.2 eV at most. The lab check above isn't of these energies.", "sort": "an added atom", "distance_from_the_boundary's_plane_A": 0.13, "segregation_energy_eV": {"r²SCAN": -1.28, "PBEsol": -1.46, "RPBE": -1.29}}, "by_coverage": [{"guests_per_nm2": 0.96, "guests'_spacing_along_their_rows_and_between_those_A": [9.2, 11.3], "doubts": ["Some of these results are doubtful; see the notes after them."], "results": {"r²SCAN": {"specific_resistance_fOhm_m2": 1.9, "conductance_per_fOhm_m2": 0.3192, "perfect_crystal's_ballistic_conductance_per_fOhm_m2": 0.811, "percent_of_channels_reflected": 60.6, "program's_estimate_of_the_k_sum's_error_in_the_conductance_percent": 0.6}, "PBEsol": {"specific_resistance_fOhm_m2": 1.79, "conductance_per_fOhm_m2": 0.3317, "perfect_crystal's_ballistic_conductance_per_fOhm_m2": 0.817, "percent_of_channels_reflected": 59.4, "program's_estimate_of_the_k_sum's_error_in_the_conductance_percent": 0.6}, "LAK": {"specific_resistance_fOhm_m2": 2.02, "conductance_per_fOhm_m2": 0.3069, "perfect_crystal's_ballistic_conductance_per_fOhm_m2": 0.806, "percent_of_channels_reflected": 61.9, "program's_estimate_of_the_k_sum's_error_in_the_conductance_percent": 0.7}}, "clean_boundary's_specific_resistance_fOhm_m2": {"r²SCAN": 1.71, "PBEsol": 1.6, "LAK": 1.8}, "added_resistance_fOhm_m2": {"r²SCAN": 0.19, "PBEsol": 0.19, "LAK": 0.21}, "added_as_percent_of_the_clean": {"r²SCAN": 11, "PBEsol": 12, "LAK": 12}, "agreement": "All 3 methods with a value have it raise the resistance, by 11% to 12%.", "in_r²SCAN": {"guest's_neighbours_within_1.25_times_its_shortest_bonds_A": {"Si": [1.76, 1.76, 1.82]}, "widening_over_the_clean_boundary_A": -0.03, "grains'_slide_from_the_start_A": 0.09, "largest_change_in_a_distance_under_3.5_A_from_the_start_A": 0.04, "guest's_Bader_charge_e": -1.76}, "notes_on_the_results": {"doubts": ["In r²SCAN and PBEsol and LAK this cell or the clean one lacks the second, refined self-consistent run, so their difference is less sure."]}}], "the_boundary": {"about": "In r²SCAN, for the clean boundary in the periodic bicrystal. A bond joins unlike atoms within 2.88 Å. An atom is disturbed if its neighbours lie, as a root mean square, over a tenth of the shortest bond from their places in either grain.", "lattice_constants_A": [5.316, 5.316, 5.316], "energy_J_m2": 0.712, "excess_volume_A3_per_A2": 0.14, "repeat's_area_A2": 34.6, "the_boundary's_plane_is": "no mirror or glide plane", "disturbed_atoms_per_nm2": 43.3, "net_bonds_missing_per_nm2": 2.9, "shortest_distances_A": {"bicrystal": {"Co–Co": 2.41, "Co–Si": 2.22, "Si–Si": 2.42}, "bulk": {"Co–Co": 3.76, "Co–Si": 2.3, "Si–Si": 2.66}}}, "structure_at_0.96_guests_per_nm2": {"guest's_place_among_the_atoms_between_counted_from_0": 81, "repeat_in_the_plane_A": [[11.276, 0.0, 0.0], [0.0, 9.2068, 0.0]], "lower_crystal": {"fills_the_heights_below_A": 2.688, "vectors_A": [[-3.7587, 0.0, 0.0], [0.0, -9.2068, 0.0], [1.8793, -3.0689, 1.085]], "atoms_A": [["Co", 6.577, -1.187, -0.025], ["Si", 6.577, -0.419, 2.145], ["Si", 6.577, 1.115, 6.486]]}, "atoms_between_A": [["Si", 0.94, 1.115, 3.229], ["Si", 8.456, 1.115, 3.221], ["Si", 4.696, 1.115, 3.229], ["Si", 8.456, 5.718, 3.234], ["Si", 4.695, 5.717, 3.234], ["Si", 0.941, 5.717, 3.234], ["Co", 0.939, 8.02, 3.231], ["Co", 8.456, 8.02, 3.229], ["Co", 4.697, 8.02, 3.231], ["Si", 2.818, 7.253, 4.322], ["Si", 10.336, 7.253, 4.318], ["Si", 6.576, 7.253, 4.318], ["Si", 10.341, 2.644, 4.317], ["Si", 6.571, 2.644, 4.317], ["Si", 2.818, 2.646, 4.317], ["Co", 2.818, 4.946, 4.312], ["Co", 10.337, 4.945, 4.305], ["Co", 6.575, 4.945, 4.305], ["Si", 4.698, 4.176, 5.39], ["Si", 0.938, 4.176, 5.39], ["Si", 8.456, 4.182, 5.381], ["Si", 0.94, 8.778, 5.406], ["Si", 8.456, 8.781, 5.4], ["Si", 4.696, 8.778, 5.406], ["Co", 4.689, 1.871, 5.408], ["Co", 0.947, 1.871, 5.408], ["Co", 8.456, 1.873, 5.396], ["Si", 6.571, 1.11, 6.476], ["Si", 10.341, 1.11, 6.475], ["Si", 6.573, 5.716, 6.462], ["Si", 10.339, 5.716, 6.462], ["Si", 2.818, 1.112, 6.513], ["Si", 2.818, 5.711, 6.476], ["Co", 6.58, 8.014, 6.503], ["Co", 10.331, 8.014, 6.503], ["Co", 2.818, 8.015, 6.505], ["Si", 8.456, 2.669, 7.535], ["Co", 8.456, 4.977, 7.547], ["Si", 0.957, 2.635, 7.581], ["Si", 4.679, 2.635, 7.581], ["Co", 0.93, 4.946, 7.558], ["Co", 4.705, 4.946, 7.558], ["Si", 0.938, 7.256, 7.583], ["Si", 4.698, 7.256, 7.583], ["Si", 8.456, 7.28, 7.604], ["Si", 2.818, 4.164, 8.618], ["Si", 6.591, 4.18, 8.632], ["Si", 10.32, 4.18, 8.632], ["Co", 6.564, 1.886, 8.645], ["Co", 10.348, 1.886, 8.645], ["Si", 6.557, 8.788, 8.647], ["Si", 10.355, 8.788, 8.647], ["Si", 2.818, 8.786, 8.658], ["Co", 2.818, 1.855, 8.724], ["Si", 8.456, 1.121, 9.589], ["Si", 8.456, 5.73, 9.671], ["Si", 0.881, 5.663, 9.69], ["Si", 4.755, 5.663, 9.69], ["Co", 0.924, 8.008, 9.825], ["Co", 4.712, 8.008, 9.825], ["Si", 0.926, 1.107, 9.841], ["Si", 4.71, 1.107, 9.841], ["Co", 8.456, 8.094, 9.863], ["Si", 2.818, 7.074, 10.542], ["Si", 6.574, 7.173, 10.712], ["Si", 10.338, 7.173, 10.712], ["Co", 2.818, 4.908, 10.785], ["Si", 6.623, 2.535, 10.8], ["Si", 10.289, 2.535, 10.8], ["Co", 6.685, 4.899, 10.839], ["Co", 10.227, 4.899, 10.839], ["Si", 2.818, 2.596, 10.852], ["Si", 0.918, 4.141, 11.697], ["Si", 4.717, 4.141, 11.697], ["Co", 8.456, 1.278, 11.888], ["Si", 8.456, 3.757, 11.951], ["Si", 1.22, 8.466, 12.019], ["Si", 4.415, 8.466, 12.019], ["Co", 0.821, 1.953, 12.066], ["Co", 4.815, 1.953, 12.066], ["Si", 8.456, 8.189, 12.109], ["O", 2.818, 9.193, 12.183], ["Si", 2.818, 6.292, 12.95], ["Si", 6.581, 6.356, 13.017], ["Si", 10.33, 6.356, 13.017], ["Co", 2.818, 3.905, 13.051], ["Co", 6.481, 4.048, 13.132], ["Co", 10.431, 4.048, 13.132], ["Si", 2.818, 1.525, 13.145], ["Si", 6.716, 1.78, 13.254], ["Si", 10.196, 1.78, 13.254], ["Co", 0.954, 7.234, 13.986], ["Co", 4.682, 7.234, 13.986], ["Co", 8.456, 7.161, 14.076], ["Si", 8.456, 0.264, 14.213], ["Si", 0.989, 4.901, 14.219], ["Si", 4.647, 4.901, 14.219], ["Si", 8.456, 4.857, 14.218], ["Si", 0.86, 0.352, 14.22], ["Si", 4.775, 0.352, 14.22], ["Si", 2.818, 7.918, 15.228], ["Si", 6.561, 7.908, 15.239], ["Si", 10.35, 7.908, 15.239], ["Si", 2.818, 3.316, 15.268], ["Co", 2.818, 0.992, 15.295], ["Si", 6.582, 3.348, 15.302], ["Si", 10.33, 3.348, 15.302], ["Co", 6.608, 1.008, 15.328], ["Co", 10.304, 1.008, 15.328], ["Si", 0.937, 6.443, 16.27], ["Si", 4.699, 6.443, 16.27], ["Si", 8.456, 6.426, 16.314], ["Co", 0.952, 4.122, 16.345], ["Co", 4.684, 4.122, 16.345], ["Co", 8.456, 4.122, 16.364], ["Si", 0.94, 1.808, 16.387], ["Si", 4.696, 1.808, 16.387], ["Si", 8.456, 1.819, 16.422], ["Co", 2.818, 7.165, 17.39], ["Co", 6.57, 7.17, 17.406], ["Co", 10.341, 7.17, 17.406], ["Si", 2.818, 4.875, 17.448], ["Si", 6.568, 4.876, 17.447], ["Si", 10.343, 4.876, 17.447], ["Si", 2.818, 0.262, 17.46], ["Si", 6.582, 0.262, 17.48], ["Si", 10.33, 0.262, 17.48], ["Si", 0.945, 7.934, 18.507], ["Si", 4.691, 7.934, 18.507], ["Si", 8.456, 7.933, 18.51], ["Si", 4.696, 3.343, 18.528], ["Si", 8.456, 3.345, 18.539], ["Si", 0.94, 3.343, 18.528], ["Co", 0.939, 1.034, 18.539], ["Co", 4.696, 1.034, 18.539], ["Co", 8.456, 1.033, 18.566], ["Si", 10.34, 1.816, 19.618], ["Si", 2.818, 1.815, 19.614], ["Si", 6.572, 1.816, 19.618], ["Si", 2.818, 6.421, 19.593], ["Si", 6.575, 6.419, 19.599], ["Si", 10.337, 6.419, 19.599], ["Co", 10.339, 4.115, 19.614], ["Co", 2.818, 4.116, 19.612], ["Co", 6.573, 4.115, 19.614], ["Si", 8.456, 4.879, 20.69], ["Si", 0.94, 4.882, 20.692], ["Si", 4.695, 4.882, 20.692], ["Si", 0.94, 0.276, 20.709], ["Si", 4.696, 0.276, 20.709], ["Si", 8.456, 0.269, 20.721], ["Co", 8.456, 7.178, 20.69], ["Co", 0.94, 7.184, 20.687], ["Co", 4.696, 7.184, 20.687]], "upper_crystal": {"fills_the_heights_above_A": 21.239, "vectors_A": [[3.7587, 0.0, 0.0], [0.0, 9.2068, 0.0], [-1.8793, 3.0689, 1.085]], "atoms_A": [["Co", 0.939, 10.254, 12.016], ["Si", 0.939, 9.487, 14.186], ["Si", 0.939, 7.953, 18.526]]}}, "run_times": ["r²SCAN relaxation between two leads, in our DFT code (87 atoms): 24 s on one H200.", "r²SCAN relaxation of a bicrystal and its third vector, in our DFT code, 2 runs (198 to 199 atoms): 13 to 15 s each on one H100.", "r²SCAN relaxation between two leads, in our DFT code (262 atoms): 831 s on 32 vCPUs (AMD EPYC 9755).", "r²SCAN transmission in our DFT code, 2 runs (135 to 406 atoms): 69 to 427 s each on one H100.", "PBEsol transmission in our DFT code, 2 runs (135 to 406 atoms): 67 to 401 s each on one H100.", "LAK transmission in our DFT code, 2 runs (135 to 406 atoms): 63 to 497 s each on one H100."]}